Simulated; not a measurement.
{"subject": "Segregation of Sb to the coincidence interface of Cu(111) with N-terminated TiN(111)", "series": ["Guests at the coincidence interface of Cu(111) with N-terminated TiN(111), in which the guest changes", "Sb at the interfaces of Cu (fcc), in which the other material or the faces that meet changes"], "method": "Plane-wave PAW r²SCAN, at a cutoff of 510 eV, with no spin–orbit coupling, zero-point energy or entropy. The periodic cell has 147 sites and one guest for every 0.66 nm² of the interface, 8.8 Å from its images. Its size is fixed, and its second interface, whose atoms are held, is 14.0 Å away across the Cu. The learned potential PET-MAD proposed forms at the interface from 19 starts. r²SCAN relaxed 4 of those forms, mostly the likeliest to be lowest. The perfect crystal, in a cell of 108 sites, was searched likewise. The starts had the guest both on sites and in holes, and an atom that it replaces goes to the perfect crystal. A guest beside a vacancy wasn't tried, and a large one may lie lower there. Nor was it tried on the sites of the TiN or inside that, where it may lie lower. Relaxations ran to 0.015 eV/Å, looser than the program's default, on 6 k-points with a Gaussian smearing of 0.25 eV. Each energy is a single point on 36 k-points, at a smearing of 0.15 eV, with a search for lower electronic states, extrapolated to no smearing. In those the program solves a few k-points and interpolates to the rest, which isn't its default, and the search's trials take a coarser mesh. The other cells' meshes are about as dense. The other methods are such single points on r²SCAN's lowest structures, scaled to their own volume of Cu: PBEsol (480 eV, lengths × 0.9964) and RPBE (480 eV, lengths × 1.0269). Neighbours are an element's atoms up to 1.25 times as far as its nearest. A segregation energy is a form's energy less that of the guest's lowest form in the perfect crystal, so a negative one means that the interface binds it. Whether the guest would dissolve or precipitate isn't tested.", "known_errors": "In our tests on 6 cases at interfaces, twice the area moved the lowest segregation energy by 0.04 eV on average (8% of the mean size, and at most 0.11 eV), and the change in the work of separation by 0.07 eV on average (8% of the mean size, and at most 0.18 eV). Harder searches on other potentials found a form over 0.05 eV lower, in the bulk or at the interface, in none of 20 random cases, and on the faces in 4 of 20. None of those tests had a compound wire or SiO2. ", "lab_check": "Too few measurements could be compared to pass or fail our segregation energies at interfaces. Against the only one, a loosely measured enthalpy at Al's interface with Al₂O₃, r²SCAN bound the guest too weakly, by 57% of the measured size.", "clean_interface": {"method": "r²SCAN", "surface_cells_of_wire_and_partner": [4, 3], "angle_between_their_shortest_lattice_vectors_deg": 30.0, "wire_strain_percent": 0, "partner_principal_strains_percent": [-2.4, -2.4], "wire_thickness_A": 14.0, "partner_thickness_A": 8.9, "wire_atoms_in_a_full_layer": 12, "wire_atoms_added_at_the_interface": 0, "wires_outer_layers": [{"atoms": 12, "spacing_from_the_partners_first_layer_A": 1.69}], "pairs_across_the_interface": {"Cu-N": {"shortest_A": 1.9, "within_2.44_A": {"pairs_per_nm2": 31.6, "mean_A": 2.13}}, "Cu-Ti": {"shortest_A": 2.81, "within_3.5_A": {"pairs_per_nm2": 27.1, "mean_A": 3.06}}}, "work_of_separation_J_m2": 2.07, "work_of_parting_one_layer_within_the_wire_J_m2": 3.47, "found_by": "learned potentials' searches over translations and the number of the wire's atoms, with the lowest forms relaxed in r²SCAN. The orientation and termination were chosen, and the interface was kept sharp."}, "in_the_perfect_crystal": [{"form": "in place of Cu", "r²SCAN": {"site_without_the_guest": {"neighbours": "12 Cu at a mean 2.53 Å", "Voronoi_volume_A3": 11.4}, "guest_to_neighbours_A": {"Cu": [2.62, 2.62, 2.62, 2.62, 2.62, 2.62, 2.62, 2.62, 2.62, 2.62, 2.62, 2.62]}, "guest_Voronoi_volume_A3": 12.7, "largest_move_of_the_host_A": 0.09, "guest_Bader_charge_e": 0.08}}], "at_the_interface": [{"form": "in place of Cu, 2.9 Å from the plane", "such_places_per_nm2": 13.55, "r²SCAN": {"site_without_the_guest": {"neighbours": "12 Cu at a mean 2.52 Å", "Voronoi_volume_A3": 11.4}, "guest_to_neighbours_A": {"Cu": [2.53, 2.59, 2.59, 2.6, 2.61, 2.61, 2.61, 2.62, 2.63, 2.63, 2.65, 2.66]}, "guest_Voronoi_volume_A3": 12.6, "largest_move_of_the_host_A": 0.11, "guest_Bader_charge_e": 0.11, "segregation_energy_eV": 0.15}}, {"form": "in place of Cu, 2.9 Å from the plane (the roomiest site)", "such_places_per_nm2": 4.52, "r²SCAN": {"site_without_the_guest": {"neighbours": "12 Cu at a mean 2.53 Å", "Voronoi_volume_A3": 11.5}, "guest_to_neighbours_A": {"Cu": [2.6, 2.6, 2.6, 2.61, 2.61, 2.61, 2.62, 2.62, 2.62, 2.65, 2.65, 2.66]}, "guest_Voronoi_volume_A3": 12.7, "largest_move_of_the_host_A": 0.11, "guest_Bader_charge_e": 0.11, "segregation_energy_eV": 0.16}}, {"form": "in place of Cu, 1.0 Å from the plane (the tightest site)", "such_places_per_nm2": 4.52, "r²SCAN": {"site_without_the_guest": {"neighbours": "1 N at a mean 1.90 Å and 9 Cu at a mean 2.50 Å", "Voronoi_volume_A3": 10.6}, "guest_to_neighbours_A": {"N": [2.06], "Cu": [2.54, 2.54, 2.54, 2.58, 2.58, 2.58, 2.62, 2.62, 2.62]}, "guest_Voronoi_volume_A3": 11.9, "largest_move_of_the_host_A": 0.18, "guest_Bader_charge_e": 0.52, "segregation_energy_eV": 0.56}}, {"form": "in place of Cu, 0.8 Å from the plane", "such_places_per_nm2": 13.55, "r²SCAN": {"site_without_the_guest": {"neighbours": "2 N at a mean 2.17 Å, 9 Cu at a mean 2.53 Å and 3 Ti at a mean 3.28 Å", "Voronoi_volume_A3": 10.9}, "guest_to_neighbours_A": {"N": [2.3, 2.31], "Cu": [2.53, 2.58, 2.59, 2.6, 2.61, 2.63, 2.63, 2.63, 2.64], "Ti": [3.08, 3.65, 3.65]}, "guest_Voronoi_volume_A3": 12.0, "largest_move_of_the_host_A": 0.18, "guest_Bader_charge_e": 0.72, "segregation_energy_eV": 0.97}}], "lowest_form": {"segregation_energy_eV": {"r²SCAN": 0.15, "PBEsol": 0.09, "RPBE": 0.06}, "agreement": "The methods agree on the sign. In r²SCAN, PBEsol and RPBE the guest prefers the bulk. They span 0.09 eV, or 60% of the largest."}, "cohesion": {"method": "The cell is parted between its two materials by 13 Å of vacuum, with a dipole correction, and relaxed. The change in the work of separation is the guest's energy on the faces less that in its lowest form at the interface (Rice and Wang's measure), so a positive one strengthens it and a negative one embrittles it. This is ideal brittle parting, with no plasticity, and it matters only as far as the guest gathers there. r²SCAN relaxed 4 of the potential's forms on the faces. The two materials stay joined at the cell's second interface.", "lab_check": "This sort missed its lab check, of the sign of a guest's effect on adhesion. With the guest in the lowest form that counted on either face, r²SCAN (in some cases r²SCAN+rVV10) had the right sign in 12 of 13 cases where it lowers a measured adhesion, and in 6 of 11 where it raises one (3 of 11 before we found values on oxides' faces unsound, and stopped counting them). With the guest kept on the wire's face those were 9 of 13 and 9 of 11. Most of the measurements are loose, and a bare face can be far more reactive than a real one.", "with_the_guest_on_the_face_of_the_wire": {"form": "in place of Cu, 0.7 Å beyond the outermost plane of the face of Cu", "r²SCAN": {"site_without_the_guest": {"neighbours": "9 Cu at a mean 2.52 Å"}, "guest_off_that_site_A": 0.67, "guest_to_neighbours_A": {"Cu": [2.65, 2.65, 2.65, 2.65, 2.65, 2.65, 3.04, 3.04, 3.04]}, "largest_move_of_the_host_A": 0.05, "guest_Bader_charge_e": -0.05, "change_in_work_function_eV": -0.16, "segregation_energy_eV": -1.94}, "change_in_work_of_separation_eV_per_guest": {"r²SCAN": -2.09, "PBEsol": -1.89, "RPBE": -1.59}, "at_this_coverage": {"r²SCAN": {"J_m2": -0.5, "percent_of_the_clean_work": -24.4}}, "agreement": "The methods agree on the sign. In r²SCAN, PBEsol and RPBE it lowers the work of this parting, which isn't the easiest. They span 0.50 eV, or 24% of the largest."}, "with_the_guest_on_the_face_of_the_other_material": {"form": "added, 1.4 Å beyond the outermost plane of the face of TiN", "r²SCAN": {"guest_to_neighbours_A": {"N": [2.08, 2.08, 2.08], "Ti": [2.69]}, "largest_move_of_the_host_A": 0.48, "guest_Bader_charge_e": 1.7, "change_in_work_function_eV": -2.32, "segregation_energy_eV": -2.14}, "change_in_work_of_separation_eV_per_guest": {"r²SCAN": -2.29, "RPBE": -1.55}, "at_this_coverage": {"r²SCAN": {"J_m2": -0.55, "percent_of_the_clean_work": -26.7}}}}, "structure": {"about": "The lowest form at the interface, relaxed in r²SCAN, in Å, from the guest outwards. The interface is normal to z.", "cell": [[7.585, 4.379, 0.0], [-7.585, 4.379, 0.0], [0.0, 0.0, 22.909]], "atoms": "Sb 0.00 0.00 0.00; Cu -1.34 -0.76 2.01; Cu 2.59 0.02 0.00; Cu 1.28 2.25 0.00; Cu 1.28 -2.26 0.06; Cu -0.02 -1.51 -2.13; Cu -1.32 2.25 0.07; Cu 1.29 0.76 -2.14; Cu -1.33 0.76 -2.12; Cu -1.33 -2.27 0.01; Cu -2.63 0.01 0.01; Cu -0.05 1.49 2.20; Cu 1.30 -0.76 2.19; Cu 2.51 -1.46 -2.07; Cu -0.02 2.93 -2.07; Cu -2.55 -1.46 -2.07; Cu 2.49 1.48 2.13; Cu -0.04 -2.91 2.14; Cu -2.58 1.49 2.13; N 1.24 0.73 3.73; N -1.29 -0.73 3.88; Cu 3.78 -0.73 1.97; Cu 1.23 3.66 1.97; Cu 3.77 -2.20 0.01; Cu 3.77 2.19 0.06; Cu 1.25 -3.66 -2.06; Cu 3.79 0.75 -2.06; Cu 1.25 -0.73 -4.14; Cu -0.02 1.47 -4.14; Cu -1.28 -0.73 -4.15; Cu -3.83 0.74 -2.07; Cu -3.81 -0.74 2.12; N 1.23 -2.19 3.74; N -1.30 2.19 3.74; Ti -0.45 0.74 4.83; Cu 5.05 0.00 0.01; Cu 2.53 1.47 -4.14; Cu -5.07 0.00 0.01; Cu -0.02 -2.93 -4.14; Cu -2.56 1.47 -4.14; Ti 2.07 -0.73 4.83; Ti -0.45 -2.20 4.82; N -3.82 0.73 3.72; N 3.76 -0.73 3.87; N 1.23 3.65 3.87; Cu 5.00 1.43 2.12; Cu 5.03 -1.46 -2.06; Cu 3.77 -0.72 -4.12; Cu 2.50 -2.92 -4.12; Cu 1.25 3.65 -4.13; Cu -5.06 -1.45 -2.06; Cu -2.54 -2.91 -4.13; Cu -3.80 -0.72 -4.12; Ti 2.08 2.19 4.81; Cu -5.09 1.43 2.12; Ti -2.99 -0.73 4.81; N 3.76 2.19 3.73; Ti -0.46 3.65 4.81; Ti -2.98 2.19 4.82; N 0.39 -0.73 6.13; Cu -0.02 0.00 -6.20; N 0.39 2.19 6.13; N -2.14 0.73 6.13; Cu 1.24 -2.19 -6.18; Cu 6.30 0.72 -2.07; Cu 2.50 0.01 -6.19; Cu -1.29 2.19 -6.18; Cu 1.24 2.19 -6.19; Cu 6.31 -0.71 2.12; Cu -1.29 -2.19 -6.19; Ti 4.61 0.74 4.81; Cu -2.56 0.01 -6.19; N 2.92 0.73 6.13; N -2.14 -2.19 6.13; N 2.92 -2.19 6.13; N 0.39 -3.65 6.13; N 6.29 0.73 3.72; Ti -5.51 0.74 4.81; Ti 1.23 0.73 7.36; Ti -1.29 -0.73 7.36; Cu 7.56 0.01 0.01; Cu 3.77 2.20 -6.17; Cu 3.76 -2.19 -6.18; Cu 6.30 -0.73 -4.13; N -4.66 -0.73 6.13; Ti 1.23 -2.19 7.36; Ti -1.29 2.19 7.36; Cu 5.04 0.00 -6.18; Cu -5.08 0.00 -6.18; N 5.45 -0.73 6.13; Ti 3.76 -0.73 7.36; Ti 1.23 3.65 7.36; Ti -3.82 0.73 7.36; Cu -0.02 -1.47 -8.23; Cu -1.29 0.74 -8.23; Cu 1.24 0.73 -8.28; Ti 3.76 2.19 7.36; N -0.45 0.73 8.58; Cu 2.48 -1.46 -8.23; Cu -0.04 2.92 -8.23; Cu -2.57 -1.46 -8.23; N 2.07 -0.73 8.58; N -0.45 -2.19 8.58; Cu 2.51 2.91 -8.23; Cu 1.24 -3.64 -8.23; Cu 3.77 0.74 -8.23; N 2.08 2.19 8.58; N -2.98 -0.73 8.58; Cu -3.82 0.73 -8.27; N -0.45 3.65 8.58; N -2.98 2.19 8.58; Ti 6.29 0.73 7.36; Cu 5.03 -1.47 -8.23; Cu 7.56 0.00 -6.18; N 4.60 0.73 8.58; Ti 0.40 -0.73 9.90; Ti 0.39 2.19 9.90; Ti -2.14 0.74 9.90; N -5.51 0.73 8.58; Cu -1.30 -0.73 -10.17; Ti 2.92 0.74 9.90; Ti -2.14 -2.19 9.90; Cu 1.21 -0.73 -10.32; Cu 6.29 0.73 -8.27; Cu -0.02 1.48 -10.32; Ti 2.92 -2.19 9.90; Ti 0.39 -3.64 9.90; Cu 2.51 1.44 -10.32; Cu -2.55 1.44 -10.32; Cu -0.02 -2.94 -10.32; Cu 3.76 -0.73 -10.17; Cu 1.23 3.65 -10.17; N -1.30 -0.73 10.85; Ti -4.66 -0.73 9.90; Cu 2.51 -2.90 -10.32; Cu -2.55 -2.90 -10.32; Cu -3.85 -0.73 -10.32; N 1.23 0.73 10.98; N 1.23 -2.19 10.99; N -1.30 2.19 10.99; Ti 5.45 -0.73 9.90; N 3.76 -0.73 10.85; N 1.23 3.65 10.85; N -3.82 0.73 10.98; N 3.76 2.19 10.99; Cu 6.27 -0.73 -10.32; N 6.29 0.73 10.98"}, "run_times": ["relaxations with the learned potential PET-MAD, which propose the guest's sites, 3 runs (108 to 147 atoms): 178 to 499 s each on 16 vCPUs (AMD EPYC).", "r²SCAN relaxation, 10 runs (108 to 147 atoms): 95 to 835 s each on 8 vCPUs (AMD EPYC).", "r²SCAN single point, with a search for lower electronic states, in the DFT code, 2 runs (108 atoms): 36 to 45 s each on one H200.", "PBEsol stresses of the perfect crystal, for its lattice, in the DFT code (1 atoms): 4 s on 16 vCPUs (AMD EPYC).", "PBEsol single point, with a search for lower electronic states, in the DFT code, 4 runs (108 to 148 atoms): 352 to 1,292 s each on 16 vCPUs (AMD EPYC, Intel Xeon).", "PBEsol single point, with a search for lower electronic states, in the DFT code, 2 runs (108 to 147 atoms): 22 to 31 s each on one H200.", "RPBE stresses of the perfect crystal, for its lattice, in the DFT code (1 atoms): 5 s on 16 vCPUs (AMD EPYC).", "RPBE single point, with a search for lower electronic states, in the DFT code, 4 runs (108 to 148 atoms): 420 to 1,027 s each on 16 vCPUs (AMD EPYC, Intel Xeon).", "RPBE single point, with a search for lower electronic states, in the DFT code, 2 runs (108 to 147 atoms): 29 to 30 s each on one H100.", "r²SCAN single point, with a search for lower electronic states, in the DFT code, 6 runs (147 to 148 atoms): 46 to 76 s each on one H100.", "r²SCAN single point, with a search for lower electronic states, in the DFT code, 4 runs (147 atoms): 693 to 1,615 s each on 16 vCPUs (AMD EPYC, Intel Xeon).", "PBEsol single point, with a search for lower electronic states, in the DFT code, 2 runs (147 atoms): 28 to 39 s each on one H100.", "RPBE single point, with a search for lower electronic states, in the DFT code, 2 runs (147 atoms): 29 to 37 s each on one H200.", "r²SCAN relaxation, 6 runs (147 to 148 atoms): 15 to 27 s each on one H100."]}